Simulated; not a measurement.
{"formula": "LaAu2InGa", "space_group": "P4/nmm", "property": "plasma frequency and Fermi velocity", "method": {"name": "r²SCAN", "program": "The DFT code and BoltzTraP2 26.3.1", "known_error": "In our tests on 28 metals, its plasma frequencies missed the measured ones by 13% in the median and were mostly too high, most of all in the magnets Fe and FeSn, at 1.7 and 2.6 times the measured."}, "notes": ["BoltzTraP2 interpolated the bands from 1470 irreducible k-points. The sums over the Fermi surface are at 300 K, without spin–orbit coupling. The plasma frequency is Drude's, unscreened. All electrons are taken to have one mean free path λ, which isn't calculated. Correlations that make electrons heavier are left out."], "values": {"plasma_frequency_eV": 4.69, "rms_fermi_velocity_1e5_m_per_s": 5.8, "resistivity_times_mean_free_path_1e-16_ohm_m2": 13.8, "lowest_plasma_frequency_eV": 3.3, "highest_plasma_frequency_eV": 5.25, "resistivity_times_mean_free_path_along_best_axis_1e-16_ohm_m2": 11.3, "resistivity_times_mean_free_path_along_worst_axis_1e-16_ohm_m2": 24.4}, "structure": {"origin_choice": 2, "cell": {"a": 4.587, "c": 10.743}, "sites": [["La", "2c", 0.25, 0.25, 0.2644], ["Au", "2a", 0.75, 0.25, 0], ["Au", "2c", 0.25, 0.25, 0.6129], ["In", "2c", 0.25, 0.25, 0.8617], ["Ga", "2b", 0.75, 0.25, 0.5]], "relaxed_in": "r²SCAN", "starting_structure": "a calculated one from the Open Quantum Materials Database"}, "ground_state": {"method": "r²SCAN", "program": "dft", "energy_above_hull_meV_per_atom": 39, "magnetic_order": "none"}, "notes_on_the_results": {"notes": ["The plasma frequency is 5.25 eV in the ab plane and 3.30 along c, with a root mean square of 4.69. On their own k-mesh, these sums have 0.56 states per eV and atom at the Fermi level.", "The resistivity times λ is 11.3 × 10⁻¹⁶ Ω m² in the ab plane and 24.4 along c, with a harmonic mean of 13.8."]}, "run_times": {"this_property": ["r²SCAN single point with band energies (10 atoms, 196 k-points, bands at 40 k-points): 27 s on 4 vCPUs (AMD EPYC).", "r²SCAN single point with band energies, 9 runs (10 atoms, 196 k-points): from 9 s (bands at 105 k-points) to 29 s (bands at 320 k-points) on 16 vCPUs (AMD EPYC), summing to 3.2 min.", "BoltzTraP2, band interpolation and Boltzmann transport, 5 runs (10 atoms): from 5 s (7 bands, 105 irreducible k-points) to 28 s (7 bands, 1,470 irreducible k-points) on 4 vCPUs (AMD EPYC), summing to 53 s.", "Together these used 57 vCPU-minutes."]}}